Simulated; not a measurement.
{"formula": "Ti2PSe", "space_group": "R3m", "property": "optical response and colour of a metal", "method": {"name": "r²SCAN", "program": "dft", "known_error": "In our tests on 21 metals, its reflectance near 633 nm missed the measured one by 4 percentage points in the median, but by 19 to 28 in copper, TiN and AuAl₂, and in an earlier test by 38 in VN."}, "notes": ["The spectrum is that of independent particles, without local fields or spin–orbit coupling. The free electrons' damping isn't calculated, but taken as 0.1 eV. The transitions between bands are smeared by 0.1 eV, and their lifetimes, which would smooth peaks and dips, are left out.", "A reflectance is a flat surface's at normal incidence, and the colour is that of its mirror reflection in daylight. They and ε are means over polarisations. The film is free-standing and has that mean ε, and the sunlight is AM1.5G. The sphere is far smaller than the wavelength, and a value for a range is a mean over photon energy. The dip is the lowest clear local minimum from 390 to 750 nm, and its place is only rough.", "The lowest plasmon is taken as the first energy at which ε₁ rises through zero with an ε₂ under 2, or under 5 if that zero is sharp. The strongest peak of energy loss can lie far higher. Over 8 eV ε₁ often grazes zero, so the plasmon can be many eV wide, and another zero could have counted. Its energy hasn't been tested against measurement."], "structure": {"cell": {"a": 3.526, "c": 18.445}, "sites": [["Ti", "3a", 0, 0, 0], ["Ti", "3a", 0, 0, 0.19], ["P", "3a", 0, 0, 0.5952], ["Se", "3a", 0, 0, 0.4259]], "relaxed_in": "r²SCAN", "starting_structure": "a calculated one from the Alexandria database"}, "values": {"unscreened_plasma_energy_of_free_electrons_eV": 4.01, "least_unscreened_plasma_energy_over_polarisations_eV": 3.87, "polarisation_of_plasmon_and_onset": "none, as they are those of the mean ε", "lowest_plasmon_eV": 20.28, "interband_onset_eV": null, "reflectance_percent": {"450 nm": 35, "550 nm": 42, "633 nm": 47, "650 nm": 49}, "permittivity_at_633_nm": {"ε1": -0.72, "ε2": 13}, "dip_in_reflectance": {"wavelength_nm": 460, "reflectance_percent": 35}, "interband_ε2": {"0.5 eV": 51, "0.75 eV": 36, "1 eV": 26, "1.25 eV": 21, "1.5 eV": 19, "2 eV": 12, "3 eV": 10, "5 eV": 7.3}, "plasmonic_quality_−ε1/ε2_at_633_nm": 0.06, "colour_CIELAB": {"L*": 71, "a*": 4, "b*": 8, "C*": 9}, "sunlight_absorbed_by_an_opaque_piece_percent": 48, "daylight_through_a_10_nm_film_percent": 39, "width_of_hyperbolic_range_eV": 0.0, "absorption_of_a_small_sphere_in_water_um2_per_um3": {"400 to 700 nm": 18, "700 to 1350 nm": 7.1}, "mean_interband_ε2_from_800_to_2500_nm": 28}, "ground_state": {"method": "r²SCAN", "program": "dft", "energy_above_hull_meV_per_atom": 79, "magnetic_order": "none"}, "notes_on_the_results": {"notes": ["The free electrons' plasma energy is 4.01 eV (3.9 across c and 4.3 along c). The mean ε₁ first rises through zero at 2.06 eV, but with an ε₂ of 12 that is too damped to count as a plasmon. The lowest zero that is sharp, or has little loss, is the plasmon at 20.28 eV.", "Up to 8 eV, the mean ε₂ of the transitions between bands has local peaks of 65 at 0.4 eV, 13 at 3.8 eV and 8.1 at 6.3 eV. It is already over 1 at 0.3 eV, the lowest energy that is looked at, so no onset is given. A clear window, in which it stays under 1 just above the plasmon, is looked for only where the plasmon lies under 5 eV.", "At 633 nm, depending on the polarisation, it reflects 46% across c and 49% along c, a contrast of 3 points.", "Between 0.5 and 5 eV, a small sphere of it in water absorbs with its most prominent peak at 2.36 eV, where its cross-section for each volume is 21 μm² per μm³ and ε is 1.4 + 9.2i for the polarisation that absorbs most. By 5 eV that cross-section has risen further, to 63. The sphere's plasmon needs ε₁ near −3.5 and a small ε₂.", "From 3.91 eV to 4.53 eV, ε₁ is negative for one polarisation and positive for another, and that is the widest of several such stretches. But to count as hyperbolic it has to be larger in size than ε₂ in both, and no such range is 0.05 eV wide. Within that stretch it comes nearest at 4.08 eV, where ε is 1.3 + 11i across c and −1.5 + 13i along c."]}, "run_times": {"this_property": ["r²SCAN single point with independent-particle optics (4 atoms, 864 k-points, 55 bands, k·p interpolation between the k-points): 34 s on 4 vCPUs (Intel Xeon)."]}}